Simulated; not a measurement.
{"formula": "SnGe3O8", "space_group": "Immm", "property": "point defect", "of": {"defect": "N on O's site", "site": ["O", "4j", 0.5, 0, 0.3107]}, "method": {"name": "r²SCAN supercell at one k-point, searched from several starting structures in PBEsol, corrected for its size, and set against HSE06's band edges, with the energies of the states that are stable or nearly so from a larger supercell of 252 atoms", "program": "VASP 6.6.1, with our DFT code for the band edges and the permittivity, and pydefect 0.10.1 for the correction", "known_error": "Twenty-four acceptors' levels were 0.26 eV from measured ones on average, and mostly too deep; formation energies were 0.5 eV off for Schottky and Frenkel pairs, nearly all in halides, and a like calculation of neutral oxygen vacancies was 0.8 eV off; those tests had no larger supercell, with which 21 acceptors' error fell from 0.22 to 0.16 eV."}, "notes": ["N₂ and O₂ are taken as no richer than at 1000 K and 1 bar, and all else is at 0 K.", "Only the nearest neighbours are listed, so longer bonds may be left out. An element's sites are numbered in the order in which the structure lists them. HSE06 often makes so wide a gap too narrow, by a few tenths of an eV or, in the widest, by over 2 eV, so levels may lie further from one edge or both than is given, and one just inside the true gap may be missed. The edges' error also passes into the formation energies of charged states, and of those with a shallow or localised carrier.", "The remaining notes are on the crystal's structure and ground state.", "The gap of an oxide of Zn, Cd, In or tetravalent Sn in r²SCAN is often half the real one."], "caution": "Some of these results are doubtful; see the notes after them.", "values": {"host_band_gap_eV": 3.28, "stable_charges": [0, -1], "transition_levels": [{"charges": "0/-1", "above_valence_band_eV": 2.28, "below_conduction_band_eV": 1.0}], "formation_energy_with_fermi_level_at_valence_band_top_eV": {"+1": 2.74, "0": 2.41, "-1": 4.69}, "formation_energy_with_fermi_level_in_mid_gap_eV": 2.41, "growth_for_these_energies": {"favours_the_defect": "most", "chemical_potentials_from_elements_at_0_K_eV": {"N": -1.03, "O": -2.73}, "in_equilibrium_with": ["the phases into which the crystal would decompose, in its place", "elemental Ge", "N₂ gas at 1000 K and 1 bar", "solid SnO₂ from the Materials Project"]}, "unpaired_electrons": {"0": 1, "-1": 0}, "capture_of_a_carrier": {"charge_before": -1, "captures": "hole", "zero_phonon_line_eV": 2.28, "relaxation_energy_eV": 1.12, "mean_phonon_energy_meV": 58, "huang_rhys_factor": 19.1, "classical_barrier_to_nonradiative_capture_eV": 0.3, "emission_peak_if_radiative_eV": 1.16, "emission_width_at_300_K_eV": 0.67}}, "structure": {"cell": {"a": 5.914, "b": 6.322, "c": 6.424}, "sites": [["Sn", "2a", 0, 0, 0], ["Ge", "2b", 0, 0.5, 0.5], ["Ge", "4f", 0.2527, 0.5, 0], ["O", "4i", 0, 0, 0.3144], ["O", "4j", 0.5, 0, 0.3107], ["O", "8n", 0.2667, 0.1998, 0]], "relaxed_in": "r²SCAN", "starting_structure": "an ordered model of a disordered alloy, made by putting other elements into a structure from the Materials Project or the Crystallography Open Database and relaxing it with the learned potential PET-OMat"}, "ground_state": {"method": "r²SCAN", "program": "our DFT code", "energy_above_hull_meV_per_atom": 42, "magnetic_order": "none"}, "notes_on_the_results": {"notes": ["Charges from +1 to −1 were calculated, in a supercell of 96 atoms whose images lie 10.8 Å apart. There, at one mean-value k-point, away from Γ, VASP relaxed 33 defect structures with PBEsol, and then, with r²SCAN, the best at each charge that the defect held. A relaxation stops, often at its first step in the second functional, once it is predicted to gain under 4 meV more in the first or 8 meV in the second, and that gain is counted. One that runs out of steps may have up to 50 meV left. The size correction (after Kumagai and Oba) uses a static permittivity of 10.8 to 19.6 by axis. Each of three sites of O had its own search through the charges. The numbers here are for the site O2, on which the defect costs least in r²SCAN, to within 0.05 eV, at a charge of 0.", "Aligned by the mean electrostatic potential, HSE06's valence-band top lies 0.92 eV below r²SCAN's, and its conduction-band bottom 0.29 eV above r²SCAN's, whose gap is 2.07 eV with the supercell's settings. These values leave out spin–orbit coupling, which hardly changes the ground state's gap. Unless it is said below, a deep level stays put while those edges move, so its depth changes by that edge's shift.", "With r²SCAN, VASP also relaxed the states that are stable or nearly so in a larger supercell, of 252 atoms whose images lie 14.1 Å apart, and corrected them likewise. That changed their energies by +0.01 eV at 0 and −0.01 eV at −1. The results include those changes, while the structures, the relaxation that follows a capture and any other state's energy are the first cell's. Counting from the valence-band top, the first cell alone gave (0/−1) at 2.29 eV.", "No positive state was found to be stable in the gap (though the crossing (+1/0) lies only 0.33 eV inside the valence band).", "At a charge of −1, it has 3 Ge at 1.87 Å, where O had 3 Ge at 1.93 to 2.00 Å. At a charge of 0, with one unpaired electron and 79% of the atoms' spin on one N, it has 3 Ge at 1.97 to 2.00 Å, where O had 3 Ge at 1.93 to 2.00 Å.", "At a charge of +1 it or the atoms near it can rearrange, but the best such structure that was found misses being stable by 0.33 eV where it comes nearest: it has 1 O at 1.57 Å and 3 Ge at 1.97 to 2.06 Å, where O had 3 Ge at 1.93 to 2.00 Å, and one O atom has moved 1.0 Å towards the defect's site.", "These energies put the crystal 42 meV per atom above its competing phases of other formulas, so it is taken as level with them, which narrows the chemical potentials' range or fixes them.", "At a charge of −1 the defect can capture a hole from the valence-band top, which frees 2.28 eV. The atoms then move, by 2.1 amu^½ Å in mass-weighted distance, and give 1.12 eV to phonons, so the emission peaks at 1.16 eV. Of that relaxation, 0.35 eV is the correction for the cell's size, mostly for the ions' polarisation beyond it. The motion and its forces are only those within the cell. By the forces that set off that motion, the phonons' mean energy is 58 meV, and so the Huang–Rhys factor is 19. That makes the band 0.60 eV wide at half its height in the cold, and 0.67 eV at 300 K. The two states' parabolas cross 0.30 eV up, which is the classical barrier to capture without light. Any error in HSE06's gap passes into these energies. Stiff modes rule the phonons' mean energy, so the Huang–Rhys factor is a lower bound. The hole is taken from its band's edge, though by this method it first traps itself in this crystal, by 0.21 eV, which would lower the zero-phonon line by as much. In our tests in GaN, this method's emission peaks were 0.15 to 0.9 eV too low.", "The levels on the other sites are only for information, and are from r²SCAN's energies in the first supercell, counted from HSE06's valence-band top. On O3 it costs 0.28 eV more in mid-gap, and has (+1/0) at 0.19 eV; (0/−1) at 2.33 eV. On O1 it costs 0.27 eV more in mid-gap, and has (+1/0) at 0.13 eV; (0/−1) at 2.63 eV."]}, "run_times": {"this_property": ["Our DFT code, r²SCAN single point (12 atoms, 72 k-points): 5 s on 4 vCPUs (Intel Xeon 6975P-C).", "Our DFT code, HSE06 single point (12 atoms, 108 k-points): 17 s on 16 vCPUs (AMD EPYC).", "Our DFT code, r²SCAN single point with band energies (12 atoms, 192 k-points, bands at 4 k-points): 6 s on 4 vCPUs (AMD EPYC 9R45).", "Our DFT code, r²SCAN DFPT Γ-point phonons, permittivity and Born charges with their ground state (12 atoms, 5×5×5 k-mesh, further k-points of its own for the field's response): 95 s on 4 vCPUs (Intel Xeon 6975P-C).", "pydefect, finite-size charge corrections, 33 runs: 2 to 5 s each on 4 vCPUs, summing to 86 s.", "Its runs, timed or not, include those on the perfect crystal, and any on an element, but not those behind its hull of competing phases."]}}